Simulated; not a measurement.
{"formula": "Zr3Al4C6", "space_group": "R-3m", "property": "surface energy and work function", "of": {"face": "(1 0 -1 1)", "termination": "C, with Zr at 0.88 Å and Al at 1.34 Å beneath it as cut"}, "method": {"name": "r²SCAN on a slab", "program": "dft", "known_error": "In our r²SCAN tests, work functions were 0.2 eV too low on average and up to 0.7 (37 faces of 16 crystals), and five elements' mean surface energies within 21% of measurement; compounds' are untested."}, "notes": ["The surface stress is rough: in our test on one face of a metal, it went from 0.8 to 1.9 N/m with the mesh and the thickness.", "The cut isn't flat, but goes round some atoms.", "The cut breaks 14.6 Zr–C (2.35 to 2.38 Å), 14.6 Zr–Zr (3.33 to 3.34 Å), 7.3 Al–C (1.96 to 2.13 Å), 7.3 Zr–Al (3.00 Å) and 1.8 Al–Al (2.66 Å) bonds per nm², for the two new faces together.", "The slab is bare and stoichiometric. A learned potential (PET-OMat) chose its cut and starting positions, from which r²SCAN relaxed it. A reconstruction may have been missed, and no other thickness was tried.", "The remaining notes are on the crystal's structure and ground state.", "A measured crystal that otherwise matches it is reported with a distortion to a lower symmetry, which the calculated one lacks."], "values": {"surface_energy_J_per_m2": 2.59, "work_function_eV": 4.65, "tensile_surface_stress_averaged_over_directions_N_per_m": -0.2, "outer_atoms_move_out_from_slab_middle_A": {"C": -0.35}}, "structure": {"cell": {"a": 3.34, "c": 49.184}, "sites": [["Zr", "3a", 0, 0, 0], ["Zr", "6c", 0, 0, 0.3885], ["Al", "6c", 0, 0, 0.148], ["Al", "6c", 0, 0, 0.2314], ["C", "6c", 0, 0, 0.0837], ["C", "6c", 0, 0, 0.192], ["C", "6c", 0, 0, 0.3055]], "relaxed_in": "r²SCAN", "starting_structure": "a measured one from the Crystallography Open Database", "slab": {"atoms": 52, "thickness_A": 11.5, "surface_cell": {"a": 3.34, "b": 16.51, "gamma": 95.8}}}, "ground_state": {"method": "r²SCAN", "program": "dft", "energy_above_hull_meV_per_atom": 33, "magnetic_order": "none"}, "notes_on_the_results": {"notes": ["The remaining notes are on the crystal's structure and ground state.", "The crystal's relaxation began in space group R3m with 13 atoms in the primitive cell, and ended within 0.03 Å of the higher symmetry of space group R-3m."]}, "run_times": {"this_property": ["The learned potential PET-OMat, first guess at the structure, which DFT may not use (13 atoms): 10 s on 4 vCPUs (AMD EPYC).", "The learned potential PET-OMat, screening and relaxations of candidate slabs, 3 runs (at most 112 atoms): from 81 s (1 face) to 2.5 min (15 faces) on 16 vCPUs, summing to 5.5 min.", "r²SCAN relaxation in a fixed cell, 3 runs (cell with vacuum): from 7 s (13 atoms, 121 k-points, 3 steps) to 5.5 min (52 atoms, 33 k-points, 8 steps) on 16 vCPUs (AMD EPYC), summing to 9.9 min.", "r²SCAN single point (13 atoms, 289 k-points, cell with vacuum): 13 s on 4 vCPUs (AMD EPYC).", "r²SCAN single point, 5 runs: from 9 s (13 atoms, 1,156 k-points) to 2.6 min (52 atoms, 68 k-points, cell with vacuum) on 16 vCPUs, summing to 6.0 min.", "Together these used 5.7 vCPU-hours.", "These runs were for 3 cuts of its faces together."]}}